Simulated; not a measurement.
{"formula": "CsLi3Ca4Br12", "space_group": "Im-3", "property": "electric field gradients and quadrupole couplings", "method": {"name": "r²SCAN+rVV10", "program": "dft", "known_error": "In our tests on 74 crystals, 83 quadrupole couplings of various elements lay typically 10% from the measured ones, and within 25% four times in five, though small ones can be far off."}, "notes": ["The gradients are for atoms at rest. Vzz is the tensor's principal value of largest size. A coupling is the size of eQVzz/h, for the isotope's tabulated quadrupole moment Q (Stone, IAEA, INDC(NDS)-0833, 2021).", "The remaining notes are on the crystal's structure and ground state.", "The gap of a halide in r²SCAN+rVV10 is typically 25 to 35% too narrow, by our tests."], "values": {"sites": {"Cs": {"Vzz_1e21_V_per_m2": 0.0}, "Li": {"Vzz_1e21_V_per_m2": 0.184, "asymmetry": 0.07, "isotope": "7Li", "quadrupole_coupling_size_MHz": 0.178, "highest_NQR_line_MHz": 0.089}, "Ca": {"Vzz_1e21_V_per_m2": 0.39, "asymmetry": 0.0, "isotope": "43Ca", "quadrupole_coupling_size_MHz": 0.387, "highest_NQR_line_MHz": 0.083}, "Br": {"Vzz_1e21_V_per_m2": -8.14, "asymmetry": 0.65, "Vzz_axis": "at 82° to its shortest bond (to Li)", "isotope": "79Br", "quadrupole_coupling_size_MHz": 60.8, "highest_NQR_line_MHz": 32.5}}}, "structure": {"cell": {"a": 10.622}, "sites": [["Cs", "2a", 0, 0, 0], ["Li", "6b", 0, 0.5, 0.5], ["Ca", "8c", 0.25, 0.25, 0.25], ["Br", "24g", 0, 0.173, 0.3173]], "relaxed_in": "r²SCAN+rVV10", "starting_structure": "a calculated one from the Alexandria database"}, "ground_state": {"method": "r²SCAN+rVV10", "program": "dft", "energy_above_hull_meV_per_atom": 36, "magnetic_order": "none"}, "notes_on_the_results": {"notes": ["By Löwdin's projections, Br's p orbital along the axis of Vzz holds 1.88 electrons, and the two across it 1.84 each on average. These counts move charge from anions to cations, so they compare only between sites with like neighbours, and to about 0.03 electron. In our tests an imbalance of under 0.2 electron followed the gradient poorly."]}, "run_times": {"this_property": ["r²SCAN+rVV10 single point with electric field gradients (20 atoms, 4×4×4 k-mesh): 17 s on 4 vCPUs (AMD EPYC).", "r²SCAN+rVV10 single point (20 atoms, 4×4×4 k-mesh): 27 s on 4 vCPUs (AMD EPYC).", "Together these used 2.9 vCPU-minutes."]}}